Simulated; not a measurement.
{"formula": "C8H10CuN4O6", "space_group": "P-1", "property": "electric field gradients and quadrupole couplings", "method": {"name": "r²SCAN+rVV10", "program": "dft", "known_error": "In our tests on 74 crystals, none a known magnet or with a U, 83 quadrupole couplings lay typically 10% from the measured ones, but small ones can be far off, and in four salts with nearly degenerate d orbitals Fe's Mössbauer splittings were mostly 1.6 to 3 times too large."}, "notes": ["The gradients are for atoms at rest. Vzz is the tensor's principal value of largest size. A coupling is the size of eQVzz/h, for the isotope's tabulated quadrupole moment Q (Stone, IAEA, INDC(NDS)-0833, 2021). A site's number counts its element's sites in the structure's order.", "The gradients are those of the magnetic state, whose order, uneven filling of the orbitals or slight distortion can give a site a gradient or an asymmetry that the structure's symmetry forbids. Where it makes a site's atoms differ, the largest is given. An NQR line leaves out the hyperfine field of that order, which would split it.", "Our tests had no ²H, and no ¹⁴N in a molecule. Where water or a CH₃, NH₃ or NH₄ group turns, a measured coupling is an average, and can be far smaller.", "The remaining notes are on the crystal's structure and ground state.", "r²SCAN binds monovalent Cu in oxides too weakly against divalent Cu and the metal, by about 0.1 eV for each Cu atom in our test against measurement. So it makes Cu₂O unstable against CuO and Cu, though the real one is stable.", "Without a U, the gap in r²SCAN+rVV10 of a compound with moments on an open d shell can be several times too narrow.", "r²SCAN+rVV10 can choose the wrong magnetic order, or give one to a crystal that really has none."], "caution": "Some of these results are doubtful; see the notes after them.", "values": {"sites": {"Cu": {"Vzz_1e21_V_per_m2": -13.9, "asymmetry": 0.37, "Vzz_axis": "at 82° to its shortest bond (to O)", "isotope": "63Cu", "quadrupole_coupling_size_MHz": 74.1, "highest_NQR_line_MHz": 37.9}, "C1": {"Vzz_1e21_V_per_m2": -2.41, "asymmetry": 0.11}, "C2": {"Vzz_1e21_V_per_m2": -2.36, "asymmetry": 0.48}, "C3": {"Vzz_1e21_V_per_m2": -0.85, "asymmetry": 0.71}, "C4": {"Vzz_1e21_V_per_m2": -0.97, "asymmetry": 0.74}, "C5": {"Vzz_1e21_V_per_m2": 3.66, "asymmetry": 0.42}, "C6": {"Vzz_1e21_V_per_m2": -2.29, "asymmetry": 0.1}, "C7": {"Vzz_1e21_V_per_m2": -2.57, "asymmetry": 0.44}, "C8": {"Vzz_1e21_V_per_m2": 3.54, "asymmetry": 0.39}, "O1": {"Vzz_1e21_V_per_m2": -11.7, "asymmetry": 0.88, "isotope": "17O", "quadrupole_coupling_size_MHz": 7.25, "highest_NQR_line_MHz": 1.96}, "O2": {"Vzz_1e21_V_per_m2": 9.62, "asymmetry": 0.75, "isotope": "17O", "quadrupole_coupling_size_MHz": 5.96, "highest_NQR_line_MHz": 1.64}, "O3": {"Vzz_1e21_V_per_m2": -13.2, "asymmetry": 0.29, "isotope": "17O", "quadrupole_coupling_size_MHz": 8.17, "highest_NQR_line_MHz": 2.41}, "O4": {"Vzz_1e21_V_per_m2": 9.52, "asymmetry": 0.84, "isotope": "17O", "quadrupole_coupling_size_MHz": 5.89, "highest_NQR_line_MHz": 1.6}, "O5": {"Vzz_1e21_V_per_m2": -12.8, "asymmetry": 0.26, "isotope": "17O", "quadrupole_coupling_size_MHz": 7.93, "highest_NQR_line_MHz": 2.35}, "O6": {"Vzz_1e21_V_per_m2": -13.4, "asymmetry": 0.85, "isotope": "17O", "quadrupole_coupling_size_MHz": 8.28, "highest_NQR_line_MHz": 2.24}, "N1": {"Vzz_1e21_V_per_m2": -4.09, "asymmetry": 0.81, "isotope": "14N", "quadrupole_coupling_size_MHz": 2.02, "highest_NQR_line_MHz": 1.93}, "N2": {"Vzz_1e21_V_per_m2": -3.8, "asymmetry": 0.8, "isotope": "14N", "quadrupole_coupling_size_MHz": 1.88, "highest_NQR_line_MHz": 1.79}, "N3": {"Vzz_1e21_V_per_m2": -4.22, "asymmetry": 0.75, "isotope": "14N", "quadrupole_coupling_size_MHz": 2.09, "highest_NQR_line_MHz": 1.96}, "N4": {"Vzz_1e21_V_per_m2": -4.33, "asymmetry": 0.49, "isotope": "14N", "quadrupole_coupling_size_MHz": 2.14, "highest_NQR_line_MHz": 1.86}, "H1": {"Vzz_1e21_V_per_m2": 3.44, "asymmetry": 0.11, "isotope": "2H", "quadrupole_coupling_size_MHz": 0.238, "highest_NQR_line_MHz": 0.185}, "H2": {"Vzz_1e21_V_per_m2": 2.77, "asymmetry": 0.09, "isotope": "2H", "quadrupole_coupling_size_MHz": 0.191, "highest_NQR_line_MHz": 0.148}, "H3": {"Vzz_1e21_V_per_m2": 3.04, "asymmetry": 0.08, "isotope": "2H", "quadrupole_coupling_size_MHz": 0.21, "highest_NQR_line_MHz": 0.162}, "H4": {"Vzz_1e21_V_per_m2": 3.17, "asymmetry": 0.12, "isotope": "2H", "quadrupole_coupling_size_MHz": 0.219, "highest_NQR_line_MHz": 0.171}, "H5": {"Vzz_1e21_V_per_m2": 2.86, "asymmetry": 0.11, "isotope": "2H", "quadrupole_coupling_size_MHz": 0.198, "highest_NQR_line_MHz": 0.154}, "H6": {"Vzz_1e21_V_per_m2": 3.16, "asymmetry": 0.11, "isotope": "2H", "quadrupole_coupling_size_MHz": 0.218, "highest_NQR_line_MHz": 0.17}, "H7": {"Vzz_1e21_V_per_m2": 2.87, "asymmetry": 0.1, "isotope": "2H", "quadrupole_coupling_size_MHz": 0.199, "highest_NQR_line_MHz": 0.154}, "H8": {"Vzz_1e21_V_per_m2": 2.97, "asymmetry": 0.08, "isotope": "2H", "quadrupole_coupling_size_MHz": 0.205, "highest_NQR_line_MHz": 0.158}, "H9": {"Vzz_1e21_V_per_m2": 3.47, "asymmetry": 0.11, "isotope": "2H", "quadrupole_coupling_size_MHz": 0.24, "highest_NQR_line_MHz": 0.186}, "H10": {"Vzz_1e21_V_per_m2": 3.8, "asymmetry": 0.1, "isotope": "2H", "quadrupole_coupling_size_MHz": 0.262, "highest_NQR_line_MHz": 0.203}}}, "structure": {"cell": {"a": 6.793, "b": 9.031, "c": 9.794, "alpha": 103.28, "beta": 107.57, "gamma": 103.25}, "sites": [["Cu", "2i", 0.2246, 0.354, 0.1259], ["C", "2i", 0.1793, 0.0727, 0.2646], ["C", "2i", 0.1715, 0.0686, 0.4021], ["C", "2i", 0.2159, 0.3135, 0.3953], ["C", "2i", 0.241, 0.4797, 0.417], ["C", "2i", 0.2686, 0.397, 0.869], ["C", "2i", 0.2815, 0.6931, 0.3485], ["C", "2i", 0.2893, 0.7375, 0.4942], ["C", "2i", 0.3011, 0.2331, 0.8726], ["O", "2i", 0.1356, 0.7481, 0.9989], ["O", "2i", 0.2538, 0.4781, 0.9892], ["O", "2i", 0.2621, 0.4397, 0.7573], ["O", "2i", 0.2981, 0.1986, 0.9917], ["O", "2i", 0.3274, 0.1484, 0.7658], ["O", "2i", 0.3411, 0.8605, 0.8272], ["N", "2i", 0.2089, 0.2268, 0.2627], ["N", "2i", 0.1943, 0.2211, 0.4826], ["N", "2i", 0.2516, 0.532, 0.3016], ["N", "2i", 0.2626, 0.6012, 0.5353], ["H", "2i", 0.1854, 0.6544, 0.9977], ["H", "2i", 0.1655, 0.9764, 0.1699], ["H", "2i", 0.1501, 0.972, 0.4485], ["H", "2i", 0.1997, 0.7978, 0.9358], ["H", "2i", 0.2179, 0.2643, 0.595], ["H", "2i", 0.2659, 0.5943, 0.6384], ["H", "2i", 0.2997, 0.7654, 0.2767], ["H", "2i", 0.3182, 0.8513, 0.5743], ["H", "2i", 0.3472, 0.9664, 0.8162], ["H", "2i", 0.4868, 0.8695, 0.8918]], "relaxed_in": "r²SCAN+rVV10", "starting_structure": "a measured one from the Crystallography Open Database"}, "ground_state": {"method": "r²SCAN+rVV10", "program": "dft", "energy_above_hull_meV_per_atom": 153, "magnetic_order": "ferromagnetic", "kind_of_order_is_decided_in_this_method": false}, "notes_on_the_results": {"notes": ["By Löwdin's projections, Cu's d orbitals hold 9.29 electrons, and dxy + dx²−y² − (dxz + dyz)/2 − dz² is −0.59, with z along the axis of Vzz. These counts move charge from anions to cations, so they compare only between sites with like neighbours, and to about 0.03 electron. A positive imbalance makes Vzz more positive, but uneven p orbitals, which aren't counted, often outweigh it.", "Where the asymmetry is near 1, Vzz's sign and axis say little.", "The remaining notes are on the crystal's structure and ground state.", "Its volume ends 6% smaller than in the measured structure from which it began. The calculation leaves out thermal and zero-point expansion.", "The magnetic order is undecided, since the lowest states are too close to rank with confidence."]}, "run_times": {"this_property": ["r²SCAN+rVV10 single point with electric field gradients (58 atoms, 80 k-points, spin-polarised): 2.2 min on 16 vCPUs (Intel Xeon).", "r²SCAN+rVV10 single point (58 atoms, 80 k-points, spin-polarised): 75 s on 16 vCPUs (AMD EPYC).", "Together these used 56 vCPU-minutes."]}}